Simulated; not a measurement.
{"formula": "RhPSe", "space_group": "Pmn2_1", "property": "orbital make-up of the electronic states", "method": {"name": "r²SCAN, with Löwdin's projections of the states", "program": "our DFT code", "known_error": "In our tests on 61 crystals, our DFT code and VASP agreed within 0.05 eV on a centre and 1 point on a share nine times in ten, but another choice of orbitals often changes a share by 10 to 60% of itself, and typically moves a centre by 0.1 eV, or by 0.3 for an early metal's d and 0.7 for a metal's p."}, "notes": ["Our DFT code projects the states on free atoms' orbitals, made orthogonal by Löwdin's method, and our own script averages over energy, so counts and shares are approximate.", "A shell's centre is the mean energy of the middle 80% of its filled states, over all its element's atoms, and its marks are the means around their 10% and 90% points. Its count includes its share of the bonds, so a formally empty shell has one too.", "Energies are from the valence-band top, and states are counted down to −12 eV, or −17 for P 3p and Se 4p. A shell may have gaps between its marks, so its centre is a mean and needn't be a level. Weight in a distant band can pull a mark far out, and the centre too.", "The shares of the highest filled and the lowest empty state are means over any states that are degenerate with them. Those within 0.3 eV can differ, since a flatter band nearby can outweigh that state.", "The rest of the states lies in shells that aren't named, such as most elements' outer s, or in no orbital, as between the atoms. Most metals' empty p shells aren't projected on, so their neighbours' counts and shares take in part of that weight.", "These states are calculated without spin–orbit coupling, which would split Se 4p."], "caution": "The crystal's structure or ground state is in some doubt; see the notes after the results.", "values": {"filled_shells": {"Rh 4d": {"electrons_per_atom": 8.1, "centre_eV": -3.46, "lower_mark_eV": -6.1, "upper_mark_eV": -1.8}, "P 3p": {"electrons_per_atom": 3.3, "centre_eV": -4.31, "lower_mark_eV": -7.8, "upper_mark_eV": -1.6}, "Se 4p": {"electrons_per_atom": 4.3, "centre_eV": -4.44, "lower_mark_eV": -7.7, "upper_mark_eV": -1.4}}, "shares_within_0.3_eV_of_the_valence_band_top_percent": {"Se 4p": 58, "P 3p": 25, "Rh 4d": 12, "the rest": 4}, "shares_within_0.3_eV_of_the_conduction_band_bottom_percent": {"Rh 4d": 60, "P 3p": 8, "Se 4p": 8, "the rest": 24}, "shares_of_the_highest_filled_state_percent": {"Se 4p": 60, "P 3p": 26, "Rh 4d": 10, "the rest": 3}, "shares_of_the_lowest_empty_state_percent": {"Rh 4d": 68, "Se 4p": 4, "P 3p": 3, "the rest": 25}}, "structure": {"cell": {"a": 3.648, "b": 4.793, "c": 5.825}, "sites": [["Rh", "2a", 0, 0.225, 0], ["P", "2a", 0, 0.0468, 0.3744], ["Se", "2a", 0, 0.4387, 0.6117]], "relaxed_in": "r²SCAN", "starting_structure": "a calculated one from the Alexandria database"}, "ground_state": {"method": "r²SCAN", "program": "our DFT code", "energy_above_hull_meV_per_atom": 45, "magnetic_order": "none"}, "notes_on_the_results": {"notes": ["The remaining notes are on the crystal's structure and ground state.", "The crystal lies 45 meV per atom above another structure of this formula, one from Alexandria in space group Pca2_1.", "Another structure of this formula, one from the Materials Project in space group P2_13, lies 25 meV per atom below the crystal.", "In r²SCAN, a gap as narrow as this crystal's is often half the real one, or less."]}, "run_times": {"this_property": ["Our DFT code, r²SCAN single point with density of states (6 atoms, 240 k-points, 1,800-point k-mesh for the density of states): 29 s on 16 vCPUs (Intel Xeon)."]}}